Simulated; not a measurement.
{"material": "amorphous Ta₇₄Te₂₆ oxide", "nominal_atomic_percent": {"O": 70.33, "Ta": 21.96, "Te": 7.72}, "how_its_cells_were_made": "The learned potential PET-MAD-S 1.6 cooled 6 melts of about 100 atoms (starting temperature 4000 to 4400 K) at 88 to 96 K/ps, with its pressure corrected to DFT's, to 45% of their starting temperature, and then to 300 K in a few ps. VASP, in r²SCAN+rVV10 without spin, then relaxed each glass's atoms and volume at 0 K. Springs kept the hot anions from pairing. So fast a quench leaves more disorder than a real glass has, and the composition may really crystallise or unmix.", "cells": 6, "density": {"method": "The volume that VASP's r²SCAN+rVV10 gave after the learned potential's quench.", "known_error": "It was 4% from the measured density (root mean square) in 45 oxide glasses and dense films.", "g_per_cm3": 6.93}, "thermal_conductivity": {"method": "Calculated by the harmonic theory of Allen and Feldman, in r²SCAN+rVV10 without spin, by our plane-wave PAW DFT code. That relaxed each cell's atoms again at its volume, to 0.003 eV/Å, and found its force constants by perturbation theory, at 500 eV and Γ. They were interpolated to 4×4×4 wavevectors, with the long-ranged forces of the Born charges. A mode's diffusivity sums its couplings to the others by the heat flux, and we gave that sum's delta function a Gaussian's standard deviation of 1 to 1.1 meV, which is four spacings of the lower half of the modes. The modes have Bose–Einstein statistics, and the structure is frozen at every temperature. Anharmonicity, the long free paths of sound waves, any electrons' heat and a film's interfaces are left out.", "known_error": "It usually reads low, and it failed its check on films. For about 55 bulk oxide glasses at room temperature, it gave a median 0.8 of the measured value, and 0.65 to 1.1 for eight in ten. About a quarter of those were measured as diffusivities, which we multiplied by our own heat capacities. For 19 oxide and nitride films the median was 0.8 too, but that range was 0.5 to 1.6, and it predicted the changes between one laboratory's films no better than assuming none. In–Zn and In–Ga–Zn oxides read 0.45 to 0.75, and no oxide of Hf or Zr could be checked. Other temperatures are nearly unchecked, and the cold values can be much lower still, as Si₃N₄'s was at 100 K.", "numerical_tests": "In tests on three to fourteen oxide cells each, other k-points, a higher cutoff or HSE06 moved the value at 300 K by under 2%. Twice the atoms moved Al₂O₃'s by 2%, and SiO₂'s by −1 ± 8%. VASP's force constants, with our own sum, agreed within 3% in two cells.", "cautions": ["Some of these results are doubtful; see the notes after them."], "at_300_k_w_per_m_k": 0.596, "its_standard_error_over_the_cells": 0.004, "by_cell_at_300_k_w_per_m_k": {"1": 0.596, "2": 0.576, "3": 0.604, "4": 0.593, "5": 0.601, "6": 0.605}, "thermal_diffusivity_at_300_k_mm2_per_s": 0.281, "by_temperature_w_per_m_k": {"100 K": 0.32, "150 K": 0.425, "200 K": 0.5, "250 K": 0.555, "300 K": 0.596, "400 K": 0.65, "500 K": 0.681, "600 K": 0.701}, "notes_on_the_results": {"cautions": ["In cell 4, some interpolated modes away from Γ are imaginary, and are left out."]}}, "minimum_thermal_conductivity": {"method": "Cahill and Pohl's formula, for comparison, with the speeds of sound from Voigt's averages of VASP's r²SCAN+rVV10 elastic constants. For those a learned potential proposed how the ions follow a strain.", "known_error": "For about 75 oxides and nitrides, the value at 300 K was a median 1.0 times the measured one, and 0.7 to 1.6 for eight in ten. Such cells' Young's moduli average about a fifth under the measured ones, so the speeds are probably a tenth low.", "longitudinal_and_transverse_speeds_km_per_s": [3.59, 2.04], "at_300_k_w_per_m_k": 0.68, "at_high_temperature_w_per_m_k": 0.72}, "thermodynamics": {"method": "Our harmonic sums over the same r²SCAN+rVV10 modes of our DFT code, at constant volume.", "known_error": "They weren't checked against measurements. They leave out anharmonicity, expansion, the glass transition and the configurational entropy.", "heat_capacity_j_per_g_k": {"100 K": 0.137, "150 K": 0.198, "200 K": 0.245, "250 K": 0.28, "300 K": 0.307, "400 K": 0.342, "500 K": 0.362, "600 K": 0.375}, "vibrational_entropy_at_300_k_j_per_k_and_mole_of_atoms": 21.1, "zero_point_energy_mev_per_atom": 69.5}, "vibrations": {"method": "Our sums over the same harmonic r²SCAN+rVV10 modes and Allen–Feldman diffusivities of our DFT code, with the cells pooled. A participation ratio is 1 where all atoms share a mode's energy equally.", "known_error": "They weren't checked against measurements. In four cells of various glasses, VASP's wavenumbers agreed within about 5 cm⁻¹ (root mean square). So small a cell describes the lowest band poorly, and overstates a localised mode's participation ratio.", "columns": ["per cent of the modes", "their mean diffusivity in mm²/s", "per cent of the conductivity at 300 K", "their mean participation ratio at Γ", "per cent of the infrared intensity at Γ, by the Born charges of every cell"], "by_wavenumber_per_cm": {"0 to 100": [12.0, 0.454, 25.7, 0.27, 0.9], "100 to 200": [18.4, 0.292, 24.5, 0.36, 5.5], "200 to 300": [16.6, 0.265, 18.7, 0.37, 12.5], "300 to 400": [13.5, 0.253, 13.0, 0.34, 14.7], "400 to 500": [11.4, 0.174, 6.6, 0.23, 9.8], "500 to 600": [6.7, 0.144, 2.7, 0.15, 15.9], "600 to 700": [9.1, 0.223, 4.6, 0.2, 26.5], "700 to 800": [4.1, 0.232, 1.7, 0.17, 8.3], "800 to 900": [4.4, 0.325, 2.0, 0.2, 3.9], "900 to 1000": [3.4, 0.162, 0.6, 0.14, 1.8], "1000 to 1100": [0.3, 0.031, 0.0, 0.05, 0.2]}}, "dielectric_response": {"method": "Perturbation theory in r²SCAN+rVV10 by our DFT code, on a shifted 2×2×2 mesh, with the ions' part from the harmonic modes at Γ. One soft mode can dominate that part in a cell, so these are medians over every cell.", "known_error": "These weren't themselves checked against measurements. In 356 oxide cells both constants were a median 2% above those of a method in VASP, whose static constant erred by about 25% against measured oxides. That one was 1.6 to 1.8 times too high for five of nine films with much La or Zr, and only 0.4 to 0.6 of the four highest measured constants, those of Nb₂O₅, SrTa₂O₆, LaLuO₃ and a bismuth borate.", "electronic_dielectric_constant": 4.3, "static_dielectric_constant": 20.2, "mean_born_charges_e": {"O": -2.46, "Ta": 6.36, "Te": 4.38}}, "run_times": ["r²SCAN+rVV10 relaxation, perturbation theory with a field and Allen–Feldman sums in our DFT code, 6 runs (98 to 101 atoms): 567 to 715 s each on 16 vCPUs (AMD EPYC)."]}